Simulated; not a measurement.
{"formula": "Rb3NaBe2F8", "space_group": "P-3m1", "property": "Seebeck coefficient against doping and temperature", "of": {"carriers": "holes"}, "method": {"name": "Boltzmann equation at a constant relaxation time, on HSE06's bands with spin–orbit coupling, as our own script fitted them to its levels and r²SCAN's", "program": "The DFT code and BoltzTraP2 26.3.1", "known_error": "In our only tests with gaps over 1 eV in r²SCAN, on three oxides and TiCoSb, whose gaps reach 2.2 eV, it fell short of all 14 measured coefficients, typically by a third."}, "notes": ["BoltzTraP2 interpolated the bands from 49 k-points that symmetry leaves distinct, and misses further points near the edges by about 1 meV.", "Each mass is that of one parabolic band with as many holes and the same conductivity or Seebeck coefficient.", "The values without an axis are for grains of all orientations side by side.", "While one sign of carrier conducts, the coefficient depends on how the relaxation time changes with energy, and not on its length. The second set of values has scattering in proportion to the density of states, which in doped crystals missed measurements by more, nearly always falling short, and sometimes had the wrong sign.", "Doping only moves the Fermi level in the static crystal's bands, which is crude at 10²¹ per cm³. Phonon drag and polarons are left out, and whether the crystal can be so doped or so heated isn't calculated.", "The remaining notes are on the crystal's structure and ground state.", "The gap of a halide in r²SCAN is typically 25 to 35% too narrow, by our tests."], "caution": "Some of these results are doubtful; see the notes after them.", "structure": {"cell": {"a": 5.722, "c": 7.452}, "sites": [["Rb", "1a", 0, 0, 0], ["Rb", "2d", "1/3", "2/3", 0.3232], ["Na", "1b", 0, 0, 0.5], ["Be", "2d", "1/3", "2/3", 0.7585], ["F", "2d", "1/3", "2/3", 0.9617], ["F", "6i", 0.1857, 0.8143, 0.6816]], "relaxed_in": "r²SCAN", "starting_structure": "a measured one from the Crystallography Open Database"}, "values": {"net_doping_per_cm3": [1e+18, 1e+19, 1e+20, 1e+21], "seebeck_coefficient_microvolt_per_K": {"300 K": [805, 606, 408, 211], "600 K": [852, 654, 456, 257], "900 K": [880, 682, 484, 285]}, "seebeck_coefficient_with_scattering_by_density_of_states_microvolt_per_K": {"300 K": [767, 569, 372, 185], "600 K": [846, 648, 450, 254], "900 K": [882, 684, 486, 288]}, "seebeck_coefficient_by_axis_microvolt_per_K": {"a": {"300 K": [818, 619, 421, 227], "600 K": [874, 676, 478, 280], "900 K": [900, 702, 504, 305]}, "c": {"300 K": [798, 599, 401, 201], "600 K": [836, 638, 439, 239], "900 K": [863, 665, 466, 267]}}, "conductivity_over_relaxation_time_1e18_per_ohm_m_s": {"300 K": [0.0018, 0.018, 0.18, 1.6], "600 K": [0.0011, 0.011, 0.11, 1.1], "900 K": [0.00084, 0.0084, 0.084, 0.81]}, "conductivity_over_relaxation_time_by_axis_1e18_per_ohm_m_s": {"a": {"300 K": [0.00098, 0.0098, 0.098, 0.9], "600 K": [0.00072, 0.0072, 0.072, 0.7], "900 K": [0.0006, 0.006, 0.06, 0.58]}, "c": {"300 K": [0.0034, 0.034, 0.34, 3.1], "600 K": [0.0019, 0.019, 0.19, 1.8], "900 K": [0.0013, 0.013, 0.13, 1.3]}}, "fermi_level_below_the_valence_band_top_eV": {"300 K": [-0.19, -0.13, -0.07, -0.01], "600 K": [-0.43, -0.32, -0.2, -0.07], "900 K": [-0.69, -0.51, -0.33, -0.15]}, "conductivity_mass_in_electron_masses": {"300 K": [16, 16, 16, 17], "600 K": [25, 25, 25, 27], "900 K": [33, 33, 34, 35]}, "seebeck_mass_in_electron_masses": {"300 K": [11, 11, 11, 11], "600 K": [8.1, 8.1, 8.0, 7.7], "900 K": [6.7, 6.7, 6.7, 6.5]}, "highest_power_factor_over_relaxation_time_1e10_W_per_m_K2_s": {"300 K": 7.3, "600 K": 7.0, "900 K": 6.6}, "doping_at_that_power_factor_per_cm3": {"300 K": 1e+21, "600 K": 1e+21, "900 K": 1e+21}, "seebeck_coefficient_at_that_power_factor_microvolt_per_K": {"300 K": 211, "600 K": 257, "900 K": 285}, "gap_of_these_bands_eV": 9.07}, "ground_state": {"method": "r²SCAN", "program": "dft", "energy_above_hull_meV_per_atom": 0, "magnetic_order": "none"}, "notes_on_the_results": {"notes": ["The holes are so heavy that they may hop rather than move in bands, which the calculation assumes.", "The bands are r²SCAN's, corrected by a fit to HSE06's own levels at 47 k-points. Near the edges the fit misses a point that is left out of it by about 1 meV, on average.", "The bands have a gap of 9.07 eV, against a gap of 7.77 eV in r²SCAN with spin–orbit coupling.", "Within 0.3 eV of their top, the valence bands have maxima at K (2 valleys), at A (one valley, 0.06 eV lower), at K (2 valleys, 0.21 eV lower), at Γ (one valley, 0.28 eV lower) and further off at other points. Valleys with a barrier of under 15 meV between them count as one.", "The highest power factor is sought among the dopings of 10¹⁷ to 10²¹ per cm³ that give the coefficient the carriers' own sign, and leave the Fermi level within 0.5 eV of the gap. At 300, 600 and 900 K it is still rising at one of those limits."]}, "run_times": {"this_property": ["r²SCAN+SOC single point with band energies, 5 runs (14 atoms, 48 k-points): from 5 s (bands at 6 k-points) to 16 s (bands at 55 k-points) on 16 vCPUs (AMD EPYC), summing to 45 s.", "Gaussian-process model of a hybrid's correction to the bands, 3 runs: 1 to 2 s each on 4 vCPUs (Intel Xeon), summing to 5 s.", "HSE06+SOC single point with band energies, 2 runs (14 atoms, 18 k-points, light settings): 74 s (bands at 18 k-points) and 2.1 min (bands at 23 k-points) on 16 vCPUs (AMD EPYC).", "BoltzTraP2, band interpolation and Boltzmann transport (14 atoms, 15 bands, 49 irreducible k-points): 6 s on 4 vCPUs (Intel Xeon).", "BoltzTraP2, band interpolation and search for valleys (14 atoms, 15 bands, 49 irreducible k-points): 2 s on 4 vCPUs (Intel Xeon).", "Together these used 67 vCPU-minutes."]}}